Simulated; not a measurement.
{"material": "Cd(0001) on TiSi(001) (FeB structure)", "family": "metal films on silicides and a germanide", "design": {"metal": "Cd(0001)", "substrate": "TiSi(001)"}, "interface": "Cd(0001) on TiSi(001) (FeB structure)", "metal_structure": "hcp", "model": "A clean film on a clean face, at 0 K. It is strained to a common cell with at least six of its atoms to a layer, and never to a smaller one or a multiple of that, even where the two lattices match, so it usually meets the face at many different sites. The work of adhesion is the work to part them, or twice the metal's surface energy if that is less. The contact angle follows from it by the Young–Dupré equation.", "method": "r²SCAN+rVV10 with PAW at 450 eV, in the DFT code. The learned potential PET-MAD searched for the face's reconstruction and the film's placing, and DFT relaxed the lowest that it found, with the ceramic's lower half held and the film's outer layers rigid. There is no dipole correction. Each material's crystal and surface energy, and an insulator's band edges, were calculated once beforehand, and aren't among this design's timed runs.", "check_against_measurements": {"summary": "No measurement of wetting was found for these crystals, so the values are unchecked. On insulating oxides and halides, the same method's changes were 0.73 J/m² off, against 0.84 for predicting none.", "properties": {}}, "work_of_adhesion_J_per_m2": 0.92, "work_to_part_J_per_m2": 1.52, "work_to_part_before_sides_relax_J_per_m2": 2.1, "work_to_part_by_PET_MAD_J_per_m2": 1.35, "given_back_as_sides_relax_J_per_m2": {"film": 0.41, "ceramic": 0.16}, "contact_angle_degrees": 0, "metal_surface_energy_J_per_m2": 0.46, "ceramic_surface_energy_mean_of_both_faces_J_per_m2": 2.23, "first_layer_above_highest_ceramic_atom_angstrom": 2.15, "first_layer_to_nearest_ceramic_atom": {"Cd–Ti": {"least_angstrom": 2.91, "mean_angstrom": 3.09, "film_atoms": 16, "film_atoms_near_the_least": 15, "near_means_within_angstrom": 0.35}, "Cd–Si": {"least_angstrom": 2.7, "mean_angstrom": 3.09, "film_atoms": 16, "film_atoms_near_the_least": 12, "near_means_within_angstrom": 0.35}}, "in_the_top_angstrom_of_a_cell_of_the_bare_face": "2 Si and 1 Ti", "area_angstrom2": 117.7, "film_principal_strains": [0.0252, -0.0598], "angle_as_laid_between_film_shortest_in_plane_bond_and_face_shortest_repeat_degrees": 16.6, "k_mesh": [4, 2, 1], "crystals": ["TiSi is indexed in Pnma, with a = 6.490 Å, b = 3.627 Å, c = 4.982 Å, as DFT relaxed it. It started from the Materials Project's entry mp-7092, which PET-MAD relaxed first."], "structure_relaxed_by_PET_MAD": {"cell_angstrom": [[-6.49, 3.627, 0.0], [-6.49, -14.51, 0.0], [0.0, 0.0, 30.636]], "elements": ["Ti", "Ti", "Ti", "Ti", "Ti", "Si", "Si", "Si", "Si", "Si", "Si", "Si", "Si", "Si", "Si", "Ti", "Ti", "Ti", "Ti", "Ti", "Ti", "Ti", "Ti", "Ti", "Ti", "Si", "Si", "Si", "Si", "Si", "Si", "Si", "Si", "Si", "Si", "Ti", "Ti", "Ti", "Ti", "Ti", "Ti", "Ti", "Ti", "Ti", "Ti", "Si", "Si", "Si", "Si", "Si", "Si", "Si", "Si", "Si", "Si", "Ti", "Ti", "Ti", "Ti", "Ti", "Ti", "Ti", "Ti", "Ti", "Ti", "Si", "Si", "Si", "Si", "Si", "Si", "Si", "Si", "Si", "Si", "Ti", "Ti", "Ti", "Ti", "Ti", "Cd", "Cd", "Cd", "Cd", "Cd", "Cd", "Cd", "Cd", "Cd", "Cd", "Cd", "Cd", "Cd", "Cd", "Cd", "Cd", "Cd", "Cd", "Cd", "Cd", "Cd", "Cd", "Cd", "Cd", "Cd", "Cd", "Cd", "Cd", "Cd", "Cd", "Cd", "Cd", "Cd", "Cd", "Cd", "Cd", "Cd", "Cd", "Cd", "Cd", "Cd", "Cd", "Cd", "Cd", "Cd", "Cd", "Cd", "Cd", "Cd", "Cd", "Cd", "Cd", "Cd", "Cd", "Cd", "Cd", "Cd", "Cd", "Cd", "Cd", "Cd", "Cd", "Cd", "Cd"], "positions_angstrom": [[-11.623, -9.974, 5.613], [-5.133, -9.974, 5.613], [-5.133, -6.347, 5.613], [-5.133, 0.908, 5.613], [-5.133, -2.719, 5.613], [-9.939, -8.161, 5.5], [-9.939, -4.533, 5.5], [-3.449, -4.533, 5.5], [-9.939, -11.788, 5.5], [-3.449, -0.906, 5.5], [-6.763, -8.161, 6.439], [-6.763, -4.533, 6.439], [-6.763, -0.906, 6.439], [-6.763, -11.788, 6.439], [-6.763, 2.721, 6.439], [-8.629, -9.974, 6.701], [-8.629, -6.347, 6.701], [-8.629, -2.72, 6.701], [-2.139, 0.908, 6.701], [-2.139, -2.72, 6.701], [-10.895, -8.161, 7.97], [-4.405, -8.161, 7.97], [-4.405, -4.534, 7.97], [-10.895, -11.789, 7.97], [-4.405, -0.906, 7.97], [-6.224, -13.602, 8.013], [-6.224, -9.975, 8.013], [-6.224, -6.348, 8.013], [-6.224, 0.907, 8.013], [-6.224, -2.72, 8.013], [-9.45, -9.975, 9.078], [-9.45, -6.348, 9.078], [-2.959, -6.348, 9.078], [-2.959, 0.907, 9.078], [-2.959, -2.72, 9.078], [-7.632, -8.162, 9.159], [-7.632, -4.534, 9.159], [-7.632, -0.907, 9.159], [-7.632, -11.789, 9.159], [-1.141, -0.907, 9.159], [-11.826, -9.97, 10.446], [-5.344, -9.979, 10.455], [-5.345, -6.347, 10.455], [-5.342, 0.899, 10.44], [-5.345, -2.72, 10.459], [-10.014, -8.161, 10.531], [-10.019, -4.534, 10.528], [-3.531, -4.534, 10.531], [-10.019, -11.791, 10.526], [-3.526, -0.907, 10.52], [-6.773, -8.164, 11.592], [-6.774, -4.528, 11.597], [-6.777, -0.912, 11.591], [-6.769, -11.798, 11.592], [-6.761, 2.727, 11.564], [-8.577, -9.981, 11.664], [-8.574, -6.35, 11.658], [-8.58, -2.72, 11.667], [-2.078, 0.904, 11.652], [-2.089, -2.718, 11.652], [-10.819, -8.168, 12.953], [-4.352, -8.156, 12.938], [-4.346, -4.544, 12.955], [-10.843, -11.817, 12.939], [-4.351, -0.874, 12.925], [-6.158, -13.604, 13.036], [-6.202, -9.993, 13.028], [-6.195, -6.346, 13.037], [-6.2, 0.911, 13.002], [-6.187, -2.714, 13.06], [-9.439, -10.045, 14.126], [-9.431, -6.311, 14.098], [-2.932, -6.364, 14.129], [-2.953, 0.901, 14.099], [-2.979, -2.668, 14.096], [-7.683, -8.173, 14.13], [-7.623, -4.533, 14.181], [-7.67, -0.852, 14.152], [-7.626, -11.844, 14.194], [-1.183, -0.91, 14.045], [-12.952, -8.147, 17.128], [-10.188, -8.348, 16.119], [-13.992, -5.394, 17.138], [-14.848, -10.357, 16.611], [-12.04, -10.551, 15.66], [-15.938, -7.695, 16.698], [-14.578, -13.151, 16.601], [-11.794, -13.555, 15.621], [-16.583, -15.363, 16.161], [-13.853, -15.84, 17.217], [-18.173, -12.923, 15.557], [-18.428, -17.564, 15.663], [-15.782, -18.195, 16.748], [-19.304, -15.063, 17.139], [-18.23, -20.472, 15.539], [-14.667, -20.822, 16.616], [-15.558, -9.002, 19.571], [-12.499, -9.492, 19.702], [-16.122, -6.208, 19.45], [-17.362, -11.202, 18.26], [-14.62, -11.654, 19.485], [-11.809, -12.024, 18.458], [-16.471, -13.934, 18.888], [-13.443, -14.206, 19.72], [-18.492, -16.177, 19.719], [-15.66, -16.604, 19.576], [-19.187, -13.36, 19.699], [-20.565, -18.4, 19.71], [-17.856, -18.828, 18.728], [-15.024, -19.37, 19.548], [-13.157, -6.654, 19.738], [-16.915, -21.612, 18.823], [-13.55, -8.281, 22.35], [-10.711, -8.734, 22.35], [-14.362, -5.56, 22.35], [-15.579, -10.548, 22.35], [-12.739, -11.001, 22.35], [-16.39, -7.828, 22.35], [-14.767, -13.268, 22.35], [-11.928, -13.722, 22.35], [-16.796, -15.536, 22.35], [-13.956, -15.989, 22.35], [-17.607, -12.815, 22.35], [-18.824, -17.803, 22.35], [-15.984, -18.256, 22.35], [-19.635, -15.082, 22.35], [-18.012, -20.523, 22.35], [-15.173, -20.977, 22.35], [-15.173, -8.886, 25.136], [-12.333, -9.339, 25.136], [-15.984, -6.165, 25.136], [-17.201, -11.153, 25.136], [-14.362, -11.606, 25.136], [-11.522, -12.059, 25.136], [-16.39, -13.873, 25.136], [-13.55, -14.326, 25.136], [-18.418, -16.14, 25.136], [-15.579, -16.594, 25.136], [-19.229, -13.42, 25.136], [-20.446, -18.407, 25.136], [-17.607, -18.861, 25.136], [-14.767, -19.314, 25.136], [-13.145, -6.618, 25.136], [-16.796, -21.581, 25.136]]}, "structure_relaxed_by_DFT": {"cell_angstrom": [[-6.49, 3.627, 0.0], [-6.49, -14.51, 0.0], [0.0, 0.0, 30.636]], "elements": ["Ti", "Ti", "Ti", "Ti", "Ti", "Si", "Si", "Si", "Si", "Si", "Si", "Si", "Si", "Si", "Si", "Ti", "Ti", "Ti", "Ti", "Ti", "Ti", "Ti", "Ti", "Ti", "Ti", "Si", "Si", "Si", "Si", "Si", "Si", "Si", "Si", "Si", "Si", "Ti", "Ti", "Ti", "Ti", "Ti", "Ti", "Ti", "Ti", "Ti", "Ti", "Si", "Si", "Si", "Si", "Si", "Si", "Si", "Si", "Si", "Si", "Ti", "Ti", "Ti", "Ti", "Ti", "Ti", "Ti", "Ti", "Ti", "Ti", "Si", "Si", "Si", "Si", "Si", "Si", "Si", "Si", "Si", "Si", "Ti", "Ti", "Ti", "Ti", "Ti", "Cd", "Cd", "Cd", "Cd", "Cd", "Cd", "Cd", "Cd", "Cd", "Cd", "Cd", "Cd", "Cd", "Cd", "Cd", "Cd", "Cd", "Cd", "Cd", "Cd", "Cd", "Cd", "Cd", "Cd", "Cd", "Cd", "Cd", "Cd", "Cd", "Cd", "Cd", "Cd", "Cd", "Cd", "Cd", "Cd", "Cd", "Cd", "Cd", "Cd", "Cd", "Cd", "Cd", "Cd", "Cd", "Cd", "Cd", "Cd", "Cd", "Cd", "Cd", "Cd", "Cd", "Cd", "Cd", "Cd", "Cd", "Cd", "Cd", "Cd", "Cd", "Cd", "Cd", "Cd"], "positions_angstrom": [[-11.623, -9.974, 5.613], [-5.133, -9.974, 5.613], [-5.133, -6.347, 5.613], [-5.133, 0.908, 5.613], [-5.133, -2.719, 5.613], [-9.939, -8.161, 5.5], [-9.939, -4.533, 5.5], [-3.449, -4.533, 5.5], [-9.939, -11.788, 5.5], [-3.449, -0.906, 5.5], [-6.763, -8.161, 6.439], [-6.763, -4.533, 6.439], [-6.763, -0.906, 6.439], [-6.763, -11.788, 6.439], [-6.763, 2.721, 6.439], [-8.629, -9.974, 6.701], [-8.629, -6.347, 6.701], [-8.629, -2.72, 6.701], [-2.139, 0.908, 6.701], [-2.139, -2.72, 6.701], [-10.895, -8.161, 7.97], [-4.405, -8.161, 7.97], [-4.405, -4.534, 7.97], [-10.895, -11.789, 7.97], [-4.405, -0.906, 7.97], [-6.224, -13.602, 8.013], [-6.224, -9.975, 8.013], [-6.224, -6.348, 8.013], [-6.224, 0.907, 8.013], [-6.224, -2.72, 8.013], [-9.45, -9.975, 9.078], [-9.45, -6.348, 9.078], [-2.959, -6.348, 9.078], [-2.959, 0.907, 9.078], [-2.959, -2.72, 9.078], [-7.632, -8.162, 9.159], [-7.632, -4.534, 9.159], [-7.632, -0.907, 9.159], [-7.632, -11.789, 9.159], [-1.141, -0.907, 9.159], [-11.832, -9.971, 10.457], [-5.349, -9.98, 10.466], [-5.353, -6.348, 10.466], [-5.349, 0.896, 10.453], [-5.351, -2.724, 10.472], [-10.012, -8.162, 10.532], [-10.019, -4.536, 10.535], [-3.529, -4.536, 10.531], [-10.02, -11.794, 10.534], [-3.523, -0.908, 10.528], [-6.782, -8.167, 11.598], [-6.785, -4.529, 11.595], [-6.787, -0.92, 11.598], [-6.779, -11.801, 11.587], [-6.769, 2.722, 11.57], [-8.592, -9.983, 11.663], [-8.589, -6.35, 11.665], [-8.594, -2.721, 11.665], [-2.086, 0.905, 11.654], [-2.103, -2.723, 11.657], [-10.82, -8.174, 12.935], [-4.358, -8.159, 12.94], [-4.338, -4.546, 12.935], [-10.845, -11.82, 12.942], [-4.358, -0.884, 12.922], [-6.182, -13.605, 13.037], [-6.233, -10.0, 13.026], [-6.216, -6.347, 13.032], [-6.225, 0.902, 13.006], [-6.216, -2.726, 13.077], [-9.448, -10.04, 14.125], [-9.454, -6.316, 14.113], [-2.942, -6.371, 14.127], [-2.96, 0.888, 14.106], [-2.996, -2.663, 14.107], [-7.691, -8.166, 14.152], [-7.642, -4.554, 14.195], [-7.679, -0.851, 14.181], [-7.636, -11.846, 14.217], [-1.187, -0.923, 14.058], [-12.987, -8.149, 17.088], [-10.229, -8.337, 16.073], [-14.063, -5.425, 17.121], [-14.876, -10.366, 16.607], [-12.073, -10.548, 15.646], [-15.995, -7.72, 16.655], [-14.6, -13.162, 16.598], [-11.804, -13.543, 15.617], [-16.636, -15.361, 16.107], [-13.949, -15.878, 17.208], [-18.173, -12.869, 15.581], [-18.475, -17.561, 15.638], [-15.868, -18.222, 16.725], [-19.356, -15.036, 17.072], [-18.272, -20.466, 15.524], [-14.7, -20.832, 16.629], [-15.449, -8.967, 19.541], [-12.459, -9.471, 19.669], [-16.112, -6.192, 19.43], [-17.348, -11.187, 18.292], [-14.596, -11.66, 19.462], [-11.753, -12.034, 18.524], [-16.478, -13.94, 18.837], [-13.439, -14.219, 19.686], [-18.468, -16.167, 19.653], [-15.65, -16.597, 19.602], [-19.177, -13.365, 19.662], [-20.54, -18.397, 19.685], [-17.799, -18.866, 18.861], [-14.943, -19.356, 19.501], [-13.143, -6.653, 19.693], [-16.9, -21.607, 18.788], [-13.552, -8.267, 22.296], [-10.712, -8.721, 22.296], [-14.363, -5.547, 22.296], [-15.58, -10.534, 22.296], [-12.74, -10.988, 22.296], [-16.391, -7.814, 22.296], [-14.768, -13.255, 22.296], [-11.929, -13.708, 22.296], [-16.797, -15.522, 22.296], [-13.957, -15.975, 22.296], [-17.608, -12.801, 22.296], [-18.825, -17.789, 22.296], [-15.986, -18.242, 22.296], [-19.636, -15.068, 22.296], [-18.014, -20.51, 22.296], [-15.174, -20.963, 22.296], [-15.174, -8.872, 25.081], [-12.335, -9.325, 25.081], [-15.985, -6.151, 25.081], [-17.202, -11.139, 25.081], [-14.363, -11.592, 25.081], [-11.523, -12.046, 25.081], [-16.391, -13.859, 25.081], [-13.552, -14.313, 25.081], [-18.419, -16.126, 25.081], [-15.58, -16.58, 25.081], [-19.231, -13.406, 25.081], [-20.448, -18.394, 25.081], [-17.608, -18.847, 25.081], [-14.768, -19.3, 25.081], [-13.146, -6.605, 25.081], [-16.797, -21.568, 25.081]]}, "work_of_adhesion_is_capped": "The calculated work to part is larger than the metal's own work of cohesion, so the work of adhesion is the latter. The work to part is the interface's, and a margin of under about 0.1 J/m² doesn't settle which would break first.", "notes_on_the_results": {"warnings": ["In every placing that PET-MAD tried, some atom left its layer, so this interface is not abrupt."]}, "run_times": ["search of a film's placings with PET-MAD (144 atoms): 155 s on 16 vCPUs (AMD EPYC).", "r²SCAN+rVV10 relaxation of a slab, 5 runs (64 to 144 atoms): 74 to 4,308 s each on 16 vCPUs (AMD EPYC, Intel Xeon)."]}